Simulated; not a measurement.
{"formula": "Ba2Y2CuPtO8", "space_group": "Pnma", "property": "altermagnetism and spin splitting", "method": {"name": "r²SCAN+U (U = 3 eV on Cu)", "program": "dft", "known_error": "Its classing of a given order agreed with a second analysis for all 137 antiferromagnets in our tests, so it is as sure as the calculated order and structure."}, "notes": ["These values belong to the calculated collinear order, which may well not be the real one, and another order would have others.", "In the calculated order, spins are opposed in half of the Cu–Cu pairs at 5.68 Å and in all at 6.30 Å. The real crystal's pattern can be another.", "The values leave out spin–orbit coupling.", "The remaining notes are on the crystal's structure and ground state.", "In our tests on ten oxides and oxychlorides of divalent Cu, the gap in r²SCAN with a U missed measured ones by 0.4 eV on average, and was from 1.0 too narrow to 0.4 too wide.", "With spin–orbit coupling a gap in r²SCAN+U is usually too narrow, so it needn't be nearer the real one than the gap without.", "r²SCAN+U can choose the wrong magnetic order, or give one to a crystal that really has none.", "Where Cu is beyond divalent, the gap and the moments can be false: r²SCAN with a U gave both to LaCuO₃, whose films are paramagnetic metals (Wang et al., arXiv:2504.07369, 2025)."], "caution": "The crystal's structure or ground state is in some doubt; see the notes after the results.", "structure": {"cell": {"a": 13.22, "b": 5.682, "c": 10.336}, "sites": [["Ba", "4c", 0.0768, 0.25, 0.0903], ["Ba", "4c", 0.2928, 0.25, 0.8125], ["Y", "4c", 0.083, 0.25, 0.4845], ["Y", "4c", 0.3578, 0.25, 0.1872], ["Cu", "4c", 0.0392, 0.25, 0.7676], ["Pt", "4c", 0.3062, 0.25, 0.4664], ["O", "4c", 0.2045, 0.25, 0.3141], ["O", "4c", 0.4109, 0.25, 0.608], ["O", "8d", 0.0077, 0.0079, 0.637], ["O", "8d", 0.1136, 0.5069, 0.8623], ["O", "8d", 0.2179, 0.0101, 0.5558]], "relaxed_in": "r²SCAN+U (U = 3 eV on Cu)", "starting_structure": "a measured one from the Crystallography Open Database"}, "values": {"is_altermagnet": false, "largest_spin_moment_within_a_sphere_μB": 0.67, "best_other_order_less_best_altermagnet_meV_per_magnetic_atom": -0.7}, "ground_state": {"method": "r²SCAN+U", "program": "dft", "energy_above_hull_meV_per_atom": 0, "magnetic_order": "antiferromagnetic", "kind_of_order_is_decided_in_this_method": false}, "notes_on_the_results": {"notes": ["It isn't an altermagnet, since an inversion takes one spin's atoms to the other's, which makes the two spins' bands the same at every k-point. Of the orders that were searched, the best altermagnet lies 0.7 meV per Cu higher. That compares the best order of each sort on the structure and k-points of the search's rougher runs, and so leaves out what each gains by relaxing.", "The remaining notes are on the crystal's structure and ground state.", "The magnetic order is undecided, since the lowest states are too close to rank with confidence.", "The gap depends on the order: in r²SCAN+U and on the same k-points, another state, with a net moment of 0.5 μB per formula unit, has a gap that is 0.07 eV narrower.", "The ground state's band edges weren't searched for again with spin–orbit coupling, so its gap with that may be too wide."]}}